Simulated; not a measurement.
{"material": "amorphous Ge₂₂Sb₁₅Te₆₃", "family": "chalcogenide glasses", "design": {"Ge": 22, "As": 0, "Sb": 15, "Si": 0, "Ga": 0, "chalcogens": {"Te": 100}}, "nominal_atomic_percent": {"Ge": 22, "Sb": 15, "Te": 63.0}, "method": "A learned potential (a NEP fitted to r²SCAN-D3) cooled 16 melts of about 400 atoms from 1400 K at 0.5 K/ps in LAMMPS. The melts were cooled under 0.1 GPa, which was then released. The densities and neighbours are the potential's, at 300 K, over the 14 that stayed amorphous. The mean coordination counts an atom's neighbours, which lie within 1.18 times the sum of the covalent radii. The neighbours are counted in the same way. The rest are means over small cells, which the potential quenched faster. r²SCAN-D3 in the DFT code relaxed the atoms without spin, in a cell whose volume the potential had set, and HSE06 was run on the result. A gap lies between a cell's highest filled and lowest empty levels at Γ. The gap without tail states leaves about four orbitals per hundred atoms out of each band. The formation energy is from the elements' crystals, with no correction. The quench is many orders of magnitude faster than any real melt's, and the glass has no hydrogen or pores, so a deposited film may be denser or lighter. This composition may crystallise or unmix when it is really melted. In tests r²SCAN-D3 lowered the potential's resting cells by 20 to 75 meV/atom, so the potential's structures are approximate.", "check_against_measurements": {"summary": "This method's density was compared with 44 bulk chalcogenide glasses. It was 5% low on average and 12% low at worst, and a change between any two was off by 4.4% (root mean square). Between like glasses of one series it did no better than keeping the volume of an atom constant. The error follows the composition, for a reason that is unchecked. Ge–As–Se glasses with at most 25% Ge and at least 60% Se were 6 to 10% too light and GeS₂ 12%, while selenides with 33 to 40% Ge were within 2%, glasses with Ga within about 3%, and tellurides 0 to 5% too light. The number density is the same quantity over the known mean mass, so it has the same errors. No deposited film was compared, and nor was any gap, formation energy or coordination number.", "properties": {"density": {"bar": "met", "least_change_taken_as_resolved": "13%"}, "number density": {"bar": "met", "least_change_taken_as_resolved": "13%"}}}, "density_g_per_cm3": {"mean": 5.644, "standard_error": 0.018}, "atoms_per_nm3": {"mean": 29.653, "standard_error": 0.095}, "mean_coordination": {"mean": 2.974, "standard_error": 0.019}, "formation_energy_ev_per_atom": {"mean": 0.025, "standard_error": 0.004}, "r2scan_gap_ev": {"mean": 0.51, "standard_error": 0.048}, "r2scan_gap_without_tail_states_ev": {"mean": 0.951, "standard_error": 0.023}, "hse06_gap_ev": {"mean": 0.745, "standard_error": 0.057}, "hse06_gap_without_tail_states_ev": {"mean": 1.252, "standard_error": 0.022}, "each_glass_density_g_per_cm3": [5.641, 5.653, 5.78, 5.565, 5.649, 5.72, 5.546, 5.662, 5.607, 5.637, 5.533, 5.707, 5.638, 5.683], "neighbours": {"Ge": {"Ge": {"number": 0.159, "distance_angstrom": 2.565}, "Sb": {"number": 0.032, "distance_angstrom": 2.809}, "Te": {"number": 3.583, "distance_angstrom": 2.732}}, "Sb": {"Ge": {"number": 0.046, "distance_angstrom": 2.809}, "Sb": {"number": 0.014, "distance_angstrom": 3.02}, "Te": {"number": 3.804, "distance_angstrom": 2.98}}, "Te": {"Ge": {"number": 1.251, "distance_angstrom": 2.732}, "Sb": {"number": 0.906, "distance_angstrom": 2.98}, "Te": {"number": 0.327, "distance_angstrom": 2.961}}}, "small_cells": {"asked": 6, "relaxed": 6, "with_hse06": 6, "whose_relaxation_ended_early": 0, "with_crystalline_order": 0}, "run_times": ["a learned potential's quench at 0.5 K/ps in LAMMPS, 4 melts to a run, 4 runs (400 atoms): 3,928 to 3,983 s each on 4 vCPUs (Intel Xeon).", "a learned potential's quench of 6 small cells in LAMMPS (81 atoms): 154 s on 4 vCPUs (Intel Xeon).", "r²SCAN-D3 relaxation, 6 runs (79 to 81 atoms): 239 to 449 s each on 16 vCPUs (AMD EPYC, Intel Xeon).", "r²SCAN-D3 single point, 6 runs (79 to 81 atoms): 7 to 27 s each on 16 vCPUs (AMD EPYC, Intel Xeon).", "HSE06 single point, 6 runs (79 to 81 atoms): 36 to 94 s each on 16 vCPUs (AMD EPYC, Intel Xeon)."]}